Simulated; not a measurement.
{"formula": "NaFeN", "space_group": "P2_1/c", "property": "band gap", "method": {"name": "HSE06, without phonons or spin–orbit coupling", "program": "dft", "known_error": "In our tests on 44 magnetic insulators of 3d metals, HSE06 missed the measured gap, mostly an edge of absorption, by 0.7 eV on average, and was usually too wide."}, "notes": ["HSE06's band edges were sought on its k-mesh, at points where the ground state's bands lie at or near their edges, and where its own levels pointed to a narrower gap. So a place that symmetry doesn't fix is usually taken from those bands, and is only rough.", "HSE06 can open a false gap in a magnetic chalcogenide, pnictide or intermetallic compound of V, Cr, Fe, Co or Ni that is really a metal, or make a real gap far too wide: in one of our tests three times the measured one.", "Coordinates of k are in the reciprocal axes of the conventional cell.", "The remaining notes are on the crystal's structure and ground state.", "r²SCAN can choose the wrong magnetic order, or give one to a crystal that really has none."], "caution": "The crystal's structure or ground state is in some doubt; see the notes after the results.", "values": {"band_gap_eV": 2.27, "gap_type": "indirect", "valence_top_at": "near k = (0.23, 0, 0.21)", "conduction_bottom_at": "zone-boundary point k = (0.5, 0, −0.5)", "least_direct_gap_eV": 2.48, "least_direct_gap_at": "near k = (0.2, 0, 0.1)"}, "structure": {"cell": {"a": 6.025, "b": 5.274, "c": 6.456, "beta": 124.51}, "sites": [["Na", "4e", 0.1451, 0.0801, 0.2724], ["Fe", "4e", 0.4232, 0.6108, 0.3063], ["N", "4e", 0.3387, 0.6779, 0.5388]], "relaxed_in": "r²SCAN", "starting_structure": "a calculated one from the Alexandria database"}, "ground_state": {"method": "r²SCAN", "program": "dft", "energy_above_hull_meV_per_atom": 0, "band_gap_eV": 0.96, "magnetic_order": "antiferromagnetic"}, "notes_on_the_results": {"notes": ["The remaining notes are on the crystal's structure and ground state.", "The crystal's relaxation moved far from the starting structure."]}, "run_times": {"this_property": ["HSE06 single point with band energies (12 atoms, 40 k-points, bands at 8 k-points, spin-polarised): 62 s on 16 vCPUs (Intel Xeon)."]}}